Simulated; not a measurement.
{"formula": "ScZr2P", "space_group": "Cmcm", "property": "optical response and colour of a metal", "method": {"name": "r²SCAN", "program": "dft", "known_error": "In our tests on 21 metals, its reflectance near 633 nm missed the measured one by 4 percentage points in the median, but by 19 to 28 in copper, TiN and AuAl₂, and in an earlier test by 38 in VN."}, "notes": ["The spectrum is that of independent particles, without local fields or spin–orbit coupling. The free electrons' damping isn't calculated, but taken as 0.1 eV. The transitions between bands are smeared by 0.1 eV, and their lifetimes, which would smooth peaks and dips, are left out.", "A reflectance is a flat surface's at normal incidence, and the colour is that of its mirror reflection in daylight. They and ε are means over polarisations. The film is free-standing and has that mean ε, and the sunlight is AM1.5G. The sphere is far smaller than the wavelength, and a value for a range is a mean over photon energy.", "These are the figures of the magnetic order that is given, and can change much with that order. The plasma energy and colour can be far off if the moments are false.", "The lowest plasmon is taken as the first energy at which ε₁ rises through zero with an ε₂ under 2, or under 5 if that zero is sharp. The strongest peak of energy loss can lie far higher. Over 8 eV ε₁ often grazes zero, so the plasmon can be many eV wide, and another zero could have counted. Its energy hasn't been tested against measurement.", "The remaining notes are on the crystal's structure and ground state.", "r²SCAN can give a metal moments that are too large, or that the real one lacks, and can choose the wrong order."], "structure": {"cell": {"a": 3.589, "b": 10.724, "c": 8.409}, "sites": [["Sc", "4c", 0, 0.0688, 0.25], ["Zr", "8f", 0, 0.3608, 0.0465], ["P", "4c", 0, 0.7652, 0.25]], "relaxed_in": "r²SCAN", "starting_structure": "a calculated one from the Alexandria database"}, "values": {"unscreened_plasma_energy_of_free_electrons_eV": 2.5, "least_unscreened_plasma_energy_over_polarisations_eV": 1.51, "polarisation_of_plasmon_and_onset": "along a", "lowest_plasmon_eV": 17.09, "interband_onset_eV": null, "reflectance_percent": {"450 nm": 48, "550 nm": 51, "633 nm": 55, "650 nm": 56}, "permittivity_at_633_nm": {"ε1": -0.37, "ε2": 23}, "interband_ε2": {"0.5 eV": 30, "0.75 eV": 23, "1 eV": 29, "1.25 eV": 29, "1.5 eV": 27, "2 eV": 22, "3 eV": 12, "5 eV": 9.8}, "plasmonic_quality_−ε1/ε2_at_633_nm": 0.02, "colour_CIELAB": {"L*": 77, "a*": 2, "b*": 4, "C*": 5}, "sunlight_absorbed_by_an_opaque_piece_percent": 47, "daylight_through_a_10_nm_film_percent": 25, "width_of_hyperbolic_range_eV": 0.0, "absorption_of_a_small_sphere_in_water_um2_per_um3": {"400 to 700 nm": 15, "700 to 1350 nm": 4.1}, "mean_interband_ε2_from_800_to_2500_nm": 27}, "ground_state": {"method": "r²SCAN", "program": "dft", "energy_above_hull_meV_per_atom": 35, "magnetic_order": "antiferromagnetic"}, "notes_on_the_results": {"notes": ["The free electrons' plasma energy is 2.50 eV (3.5 along a, 1.5 along b and 2.1 along c). The plasmon is given for light polarised along a, where the crystal conducts best. That polarisation's ε₁ first rises through zero at 0.69 eV, but with an ε₂ of 20 that is too damped to count as a plasmon. The lowest zero that is sharp, or has little loss, is the plasmon at 17.09 eV.", "Up to 8 eV, the mean ε₂ of the transitions between bands has a local peak of 31 at 1.6 eV. For light polarised along a, the ε₂ of the transitions between bands is already over 1 at 0.3 eV, the lowest energy that is looked at, so no onset is given. A clear window, in which it stays under 1 just above the plasmon, is looked for only where the plasmon lies under 5 eV.", "At 633 nm, by axis, ε is −0.28 + 18i along a, −4.8 + 32i along b and 3.9 + 19i along c. Depending on the polarisation, it reflects 52% along a, 64% along b and 50% along c, a contrast of 13 points by the unrounded values.", "The absorption of a small sphere of it in water has no strong, clear peak between 0.5 and 5 eV, but rises to 50 μm² per μm³ by 5 eV. The sphere's plasmon needs ε₁ near −3.5 and a small ε₂.", "From 1.68 eV to 2.94 eV, ε₁ is negative for one polarisation and positive for another, and that is the widest of several such stretches. But to count as hyperbolic it has to be larger in size than ε₂ in both, and no such range is 0.05 eV wide. Within that stretch it comes nearest at 2.39 eV, where ε is 2.1 + 15i along a, −4.0 + 16i along b and 3.6 + 15i along c."]}, "run_times": {"this_property": ["r²SCAN single point with independent-particle optics (8 atoms, 576 k-points, 288-point k-mesh for the optics, 118 bands, k·p interpolation between the k-points, spin-polarised): 67 s on 16 vCPUs (AMD EPYC)."]}}